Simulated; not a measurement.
{"series": "La on B's site in BP, at each charge, as a scatterer of heat", "what_changes": "the charge", "about": "These values are gathered from the members' own records, and the series may have further members that aren't given here. A pair of members is compared in the methods that have both. The methods disagree on it if two put it in opposite orders, each by more than any stated margin, and it's otherwise too close to tell if one is within that margin. Signs are counted likewise. A percentage is null where the mean size is within the margin. Agreement between methods doesn't show that they're right.", "quantities": [{"quantity": "the thermal resistivity that 1e20 defects per cm³ add at 300 K, in m K/kW", "methods_and_checks": ["Each value is from VASP's force constants in that method, our T-matrix for one defect, and phono3py's Boltzmann equation, with our own sum over the three lowest branches. HSE06 and PBEsol take part of their force constants from r²SCAN, so the three aren't independent. Scattering by free carriers is left out, and for dopants that give them the measured added resistivity is typically four times r²SCAN's. For other impurities r²SCAN's is typically off by a factor of 1.6, either way. Both missed our pass mark of 1.5. Defects nearly always lower the conductivity, so the tally of signs says little here."], "members": [{"member": "a charge of +1", "note": "It's rough in every method, for a reason that its own record gives. In r²SCAN the guest has moved 0.7 Å off the site of the B that it replaces, so it isn't a plain substitution.", "r²SCAN": 8.48, "HSE06": 7.95, "PBEsol": 8.28}, {"member": "a charge of 0", "note": "It's rough in every method, for a reason that its own record gives. In r²SCAN the guest has moved 0.7 Å off the site of the B that it replaces, so it isn't a plain substitution.", "r²SCAN": 8.25, "HSE06": 8.02, "PBEsol": 8.12}], "agreement": {"all methods": {"on_each_member's_sign": {"agree": 2, "disagree": 0}, "on_each_pair's_order": {"agree": 0, "disagree": 1}}, "HSE06 against r²SCAN": {"on_each_member's_sign": {"agree": 2, "disagree": 0}, "on_each_pair's_order": {"agree": 0, "disagree": 1}, "mean_difference": -0.38, "mean_absolute_difference_as_percent_of_the_mean_size": 4.5, "mean_absolute_difference_in_changes_between_members_as_percent_of_their_mean_size": 130.4}, "PBEsol against r²SCAN": {"on_each_member's_sign": {"agree": 2, "disagree": 0}, "on_each_pair's_order": {"agree": 1, "disagree": 0}, "mean_difference": -0.165, "mean_absolute_difference_as_percent_of_the_mean_size": 2.0, "mean_absolute_difference_in_changes_between_members_as_percent_of_their_mean_size": 30.4}}}, {"quantity": "the fall in the conductivity, as a mean over directions, at 300 K with 1e20 defects per cm³, in per cent", "methods_and_checks": ["Each value is from VASP's force constants in that method, our T-matrix for one defect, and phono3py's Boltzmann equation, with our own sum over the three lowest branches. HSE06 and PBEsol take part of their force constants from r²SCAN, so the three aren't independent. Scattering by free carriers is left out, and for dopants that give them the measured added resistivity is typically four times r²SCAN's. For other impurities r²SCAN's is typically off by a factor of 1.6, either way. Both missed our pass mark of 1.5. Defects nearly always lower the conductivity, so the tally of signs says little here."], "members": [{"member": "a charge of +1", "note": "It's rough in every method, for a reason that its own record gives. In r²SCAN the guest has moved 0.7 Å off the site of the B that it replaces, so it isn't a plain substitution.", "r²SCAN": 79.3, "HSE06": 80.3, "PBEsol": 79.7}, {"member": "a charge of 0", "note": "It's rough in every method, for a reason that its own record gives. In r²SCAN the guest has moved 0.7 Å off the site of the B that it replaces, so it isn't a plain substitution.", "r²SCAN": 78.8, "HSE06": 80.5, "PBEsol": 79.4}], "agreement": {"margin": 1.0, "all methods": {"on_each_member's_sign": {"agree": 2, "disagree": 0}, "on_each_pair's_order": {"agree": 0, "disagree": 0, "too_close_to_tell": 1}}, "HSE06 against r²SCAN": {"on_each_member's_sign": {"agree": 2, "disagree": 0}, "on_each_pair's_order": {"agree": 0, "disagree": 0, "too_close_to_tell": 1}, "mean_difference": 1.35, "mean_absolute_difference_as_percent_of_the_mean_size": 1.7, "mean_absolute_difference_in_changes_between_members_as_percent_of_their_mean_size": null}, "PBEsol against r²SCAN": {"on_each_member's_sign": {"agree": 2, "disagree": 0}, "on_each_pair's_order": {"agree": 0, "disagree": 0, "too_close_to_tell": 1}, "mean_difference": 0.5, "mean_absolute_difference_as_percent_of_the_mean_size": 0.6, "mean_absolute_difference_in_changes_between_members_as_percent_of_their_mean_size": null}}}, {"quantity": "the guest's mean stiffness against being moved alone, as a change in per cent from that of the atom that it replaces", "methods_and_checks": ["Each value is from VASP's force constants in that method, our T-matrix for one defect, and phono3py's Boltzmann equation, with our own sum over the three lowest branches. HSE06 and PBEsol take part of their force constants from r²SCAN, so the three aren't independent. Scattering by free carriers is left out, and for dopants that give them the measured added resistivity is typically four times r²SCAN's. For other impurities r²SCAN's is typically off by a factor of 1.6, either way. Both missed our pass mark of 1.5."], "members": [{"member": "a charge of +1", "note": "It's rough in every method, for a reason that its own record gives. In r²SCAN the guest has moved 0.7 Å off the site of the B that it replaces, so it isn't a plain substitution.", "r²SCAN": -18.0, "HSE06": -21.0, "PBEsol": -20.0}, {"member": "a charge of 0", "note": "It's rough in every method, for a reason that its own record gives. In r²SCAN the guest has moved 0.7 Å off the site of the B that it replaces, so it isn't a plain substitution.", "r²SCAN": -16.0, "HSE06": -16.0, "PBEsol": -16.0}], "agreement": {"margin": 2.0, "all methods": {"on_each_member's_sign": {"agree": 2, "disagree": 0}, "on_each_pair's_order": {"agree": 0, "disagree": 0, "too_close_to_tell": 1}}, "HSE06 against r²SCAN": {"on_each_member's_sign": {"agree": 2, "disagree": 0}, "on_each_pair's_order": {"agree": 0, "disagree": 0, "too_close_to_tell": 1}, "mean_difference": -1.5, "mean_absolute_difference_as_percent_of_the_mean_size": 8.8, "mean_absolute_difference_in_changes_between_members_as_percent_of_their_mean_size": null}, "PBEsol against r²SCAN": {"on_each_member's_sign": {"agree": 2, "disagree": 0}, "on_each_pair's_order": {"agree": 0, "disagree": 0, "too_close_to_tell": 1}, "mean_difference": -1.0, "mean_absolute_difference_as_percent_of_the_mean_size": 5.9, "mean_absolute_difference_in_changes_between_members_as_percent_of_their_mean_size": null}}}]}